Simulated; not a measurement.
{"property": "binding energies and charge levels of a defect pair", "host": "zinc-blende GaAs", "formula": "GaAs", "space_group": "F-43m", "defect": "Mg on a site of Ga next to Zn on a site of Ga", "symbol": "Mg_Ga–Zn_Ga", "method": "The defects' values and the gaps are calculated by DFT, and not measured. The main ones are the hybrid HSE06's, with r²SCAN's beside them where those were obtained. The program is the DFT code, a plane-wave PAW code, at 420 eV, with one mean-value k-point in each supercell. In every functional the cell is held at r²SCAN's lattice, and the host's sites and the distances between them are r²SCAN's. At each charge r²SCAN relaxed many starts in the small cell (sites, bonds made or broken, spins and random moves), and the best of those in the main cell. HSE06 then relaxed the best few at the charges that might be stable, with further starts where a carrier might settle on one atom. In the main cell the lowest states' energies add r²SCAN's change from that k-point to a 2×2×2 mesh. Charged cells have Kumagai and Oba's correction (Phys. Rev. B 89, 195205), by our own code, with the static permittivity. Band edges are the perfect crystal's in the same functional, a hybrid's from a coarse mesh plus r²SCAN's change to a fine one, and they aren't shifted to the measured gap. As a check of the size, r²SCAN's lowest structures were relaxed again in the large cell. There is no spin–orbit coupling, dispersion term or vibrational energy. Each run's spin is collinear and fixed. Open shells with no net spin were tried only on dangling bonds in a covalent crystal, or where some moments had turned over by themselves. Holes on separate anions were mostly tried only with parallel spins, so their net spin is undecided.", "known_error": "Against 60 measured levels of pairs, most of them in Si and none a deep one in an oxide, this method's HSE06 missed by 0.09 eV on average and by at most 0.42, so close levels or spins may be in the wrong order, and 14 of the 60 came out metastable or at or beyond a band's edge. Against 18 measured binding energies HSE06 missed by 0.21 eV on average and by at most 0.74, nearly always binding too strongly. Other functionals' values weren't checked against measurements. Levels in wide-gap oxides and nitrides are probably less sure, since they move with the share of exact exchange. The large cell moved about 95% of r²SCAN's levels and bindings by 0.09 eV or less, though it tends to move a layered host's further. Searching 61 defects again, with three times the random moves, found a lower state in HSE06 for 5 of them, by 0.2 to 0.5 eV, and at 7 of 183 stable charges.", "definitions": "The two parts are nearest neighbours of their kinds of site, and an interstitial lies beside its partner or on an atom beside it. A binding energy is the separate parts' energy less the pair's, so it's positive where they attract. At a fixed charge the parts share it in the cheapest way that their counted states allow, which may leave a hole (h⁺) or an electron (e⁻) to the crystal. At a given Fermi level each has its own stable charge, and electrons come and go at that level. A neutral defect is the lowest of its neutral state and its charged ones with their carriers given to the crystal, at the band's edge or self-trapped. Each charge has the lowest sites, shape and spin that were found for it, so a level may join states on unlike sites. Levels are thermodynamic. Stable charges, structures and unlabelled values are HSE06's. A level at or just beyond an edge is of a localised state, and may lie inside the real gap, above all where HSE06's is too narrow. Another functional's values are for the same charges, from its own valence band, and may lie outside its own gap. They're left out where no such state was obtained in it, or its lowest isn't counted. A state isn't counted if a carrier has over 30% of its weight spread on the far half of the atoms, so shallow, hydrogen-like levels are missing, and such a donor or acceptor shows as charged across the gap. Nor is one in which the host breaks down at an extreme charge, by joining its anions with more holes than the parts bring or by further atoms leaving their sites, though most that have a milder charge's shape do count, as do most pairs with v_O at +2. Such states weren't searched in full. A state's energy is its cell's less the perfect cell's, with its electrons exchanged at the valence band's top and no reservoir for its atoms. Its nearest atoms are in Å from its middle. An atom's moment is the spin in its share of the cell, which can be a neighbour's dangling bond's. A small v is a vacancy.", "notes_with_values_in_HSE06_unless_they_name_another_method": ["Some of these results are doubtful; see the notes after them."], "band_gap_eV": {"HSE06": 1.35, "r2SCAN": 0.96}, "binding_energies": {"at_fixed_charge": [{"reaction": "Mg_Ga(-1) + Zn_Ga(-1) + h⁺ → Mg_Ga–Zn_Ga(-1)", "binding_eV": {"HSE06": -0.02}}, {"reaction": "Mg_Ga(-1) + Zn_Ga(-1) → Mg_Ga–Zn_Ga(-2)", "binding_eV": {"HSE06": -0.29, "r2SCAN": -0.29, "r2SCAN_in_the_large_cell": -0.29}}], "by_fermi_level_in_HSE06": [{"fermi_level": "the valence band's top", "reaction": "Mg_Ga(-1) + Zn_Ga(-1) → Mg_Ga–Zn_Ga(-1) + e⁻", "binding_eV": {"HSE06": -0.02}}, {"fermi_level": "mid-gap", "reaction": "Mg_Ga(-1) + Zn_Ga(-1) → Mg_Ga–Zn_Ga(-2)", "binding_eV": {"HSE06": -0.29}}, {"fermi_level": "the conduction band's bottom", "reaction": "Mg_Ga(-1) + Zn_Ga(-1) → Mg_Ga–Zn_Ga(-2)", "binding_eV": {"HSE06": -0.29}}], "between_neutral_defects_in_HSE06": {"binding_eV": {"HSE06": -0.02}, "with_their_carriers_in_the_crystal": ["Mg_Ga–Zn_Ga(-1)", "Mg_Ga(-1)", "Zn_Ga(-1)"]}, "further_apart_in_r2SCAN": {"charge": -2, "about": "Some pairings beyond nearest neighbours, on the nearest pair's kinds of site, each relaxed once at its spin, with no search. A negative energy means that it's bound more strongly.", "pairings": [{"sites_apart_Å": 5.67, "energy_above_the_nearest_pair_eV": {"r2SCAN": -0.1}}]}}, "stable_charges_in_HSE06": [-1, -2], "charge_transition_levels": [{"transition": "(-1/-2)", "above_valence_band_eV": {"HSE06": 0.28}, "below_conduction_band_in_HSE06_eV": 1.07}], "parts_alone": {"Mg_Ga": {"stable_charges_in_HSE06": [-1], "charge_transition_levels": []}, "Zn_Ga": {"stable_charges_in_HSE06": [-1], "charge_transition_levels": []}}, "states": [{"method": "HSE06", "charge": -1, "stable_for_fermi_levels_eV": [0.0, 0.28], "net_spin_μB": 1, "structure": "One Zn lies on a 4-fold site of Ga, with 4 As at 2.44 to 2.47 Å. One Mg lies on a 4-fold site of Ga, with 4 As at 2.54 to 2.56 Å. Those two atoms are 3.95 Å apart. Its largest moments, in μB, are 0.17 on As.", "energy_eV": {"HSE06": 2325.782}, "of_which_Kumagai_Oba_correction_eV": 0.125, "nearest_atoms": ["Zn -0.02 1.40 1.40", "Mg 0.02 -1.40 -1.40", "As -1.41 -0.02 2.80", "As 1.53 0.07 0.07", "As -1.41 2.80 -0.03", "As 1.44 2.81 2.81", "As -1.45 0.04 -2.89", "As -1.45 -2.88 0.04", "As 1.48 -2.88 -2.89"]}, {"method": "HSE06, with r²SCAN's change to the finer mesh in its energy", "charge": -2, "stable_for_fermi_levels_eV": [0.28, 1.35], "net_spin_μB": 0, "structure": "One Mg lies on a 4-fold site of Ga, with 4 As at 2.51 to 2.55 Å. One Zn lies on a 4-fold site of Ga, with 4 As at 2.41 to 2.45 Å. Those two atoms are 3.99 Å apart.", "energy_eV": {"HSE06": 2326.059}, "of_which_Kumagai_Oba_correction_eV": 0.386, "nearest_atoms": ["Mg -1.41 1.41 0.00", "Zn 1.41 -1.41 0.00", "As 0.04 -0.04 -1.45", "As 2.83 -2.83 -1.39", "As -0.01 -2.80 1.43", "As 2.80 0.01 1.43", "As -2.89 2.89 -1.44", "As -2.88 -0.04 1.49", "As 0.04 2.88 1.49"]}], "search": {"charges_tried": [-4, -3, -2, -1, 0], "r2SCAN_relaxations_in_the_small_cell": 240, "r2SCAN_relaxations_in_the_main_cell": 5, "HSE06_relaxations": 2}, "host_crystal": {"lattice": "relaxed in r²SCAN", "primitive_cell_Å": ["2.8335 -2.8335 0.0000", "-2.8335 0.0000 -2.8333", "2.8335 2.8335 0.0000"], "atoms_Å": ["Ga 0.0000 0.0000 0.0000", "As 1.4167 -1.4167 -1.4167"], "static_permittivity_in_r2SCAN_xx_yy_zz": [13.6, 13.6, 13.6], "supercells": {"small": {"atoms": 64, "nearest_image_Å": 11.3}, "main": {"atoms": 216, "nearest_image_Å": 17.0, "matrix": [[3, 6, 3], [3, 0, 3], [3, 0, -3]], "k_point": [0.23, -0.23, -0.25]}, "large": {"atoms": 440, "nearest_image_Å": 23.7}}}, "notes_on_the_results": {"notes_with_values_in_HSE06_unless_they_name_another_method": ["Mg_Ga–Zn_Ga(-1) is at one k-point alone, with no change to the finer mesh."]}, "run_times": ["search of many r²SCAN relaxations, four at a time, in the small cell, 9 runs (64 atoms): 618 to 2,007 s each on 16 vCPUs (AMD EPYC).", "r²SCAN relaxation, in the main cell: 72 s on 32 vCPUs (AMD EPYC).", "r²SCAN relaxation, in the main cell, 6 runs: 7 to 11 s each on one H100.", "HSE06 band edges, in the primitive cell (2 atoms): 15 s on 32 vCPUs (AMD EPYC).", "r²SCAN band edges, in the primitive cell, 2 runs (2 atoms): 6 to 25 s each on 32 vCPUs (AMD EPYC).", "HSE06 relaxation, in the main cell, 3 runs: 16 to 45 s each on one H100.", "r²SCAN single point, in the main cell on 2×2×2 k-points: 273 s on 32 vCPUs (AMD EPYC).", "r²SCAN single point, in the main cell on 2×2×2 k-points, 5 runs: 11 to 19 s each on one H100.", "r²SCAN single point, in the main cell, 2 runs: 5 to 8 s each on one H100.", "r²SCAN relaxation, in the large cell, 3 runs: 14 to 35 s each on one H100."]}